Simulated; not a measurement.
{"formula": "CuWO4", "space_group": "P-1", "property": "effective masses", "method": {"name": "r²SCAN without spin–orbit coupling or phonons, as the bare bands' conductivity masses, averaged over each edge's carriers at 300 K", "program": "The DFT code and BoltzTraP2 26.3.1", "known_error": "We have no test on magnets or on bands as narrow as its electrons' and holes', whose masses depend strongly on the functional, and whose real carriers often hop as small polarons."}, "notes": ["A carrier's mass is the harmonic mean over directions.", "The distance to the next band is the least at one k-point, among the states within 0.1 eV of the edge.", "The moments are held in their order, which a real crystal may have lost at 300 K. Another order, even of nearly the same energy, can halve or double a heavy mass.", "Values are capped at 50 mₑ. A heavier mass is only rough, and the interpolation's noise can make it far too light.", "The remaining notes are on the crystal's structure and ground state.", "A crystal with this formula and space group has been made, but this one began from another, predicted structure, and needn't have the same arrangement of atoms.", "r²SCAN can choose the wrong magnetic order, or give one to a crystal that really has none."], "caution": "Some of these results are doubtful; see the notes after them.", "structure": {"cell": {"a": 4.912, "b": 5.89, "c": 6.534, "alpha": 74.04, "beta": 91.72, "gamma": 70.98}, "sites": [["Cu", "2i", 0.1516, 0.2895, 0.1913], ["W", "2i", 0.3284, 0.3462, 0.6414], ["O", "2i", 0.0522, 0.2828, 0.4793], ["O", "2i", 0.1513, 0.3783, 0.8838], ["O", "2i", 0.4145, 0.957, 0.2545], ["O", "2i", 0.4515, 0.4478, 0.3432]], "relaxed_in": "r²SCAN", "starting_structure": "a calculated one from the Alexandria database"}, "values": {"electron_mass_mₑ": 21, "electron_masses_by_direction_mₑ": {"at 16° from [1−10]": 11, "along c": 30, "at 12° from [110]": "over 50"}, "electron_density_of_states_mass_mₑ": 17, "effective_density_of_conduction_states_at_300_K_per_cm3": 1.7e+21, "distance_to_the_next_conduction_band_of_its_spin_eV": 0.0, "hole_mass_mₑ": 7.4, "hole_masses_by_direction_mₑ": {"at 3° from c": 3.7, "at 20° from [1−10]": 12, "at 13° from [110]": 19}, "hole_density_of_states_mass_mₑ": 8.7, "effective_density_of_valence_states_at_300_K_per_cm3": 6.4e+20, "distance_to_the_next_valence_band_of_its_spin_eV": 0.0}, "ground_state": {"method": "r²SCAN", "program": "dft", "energy_above_hull_meV_per_atom": 45, "magnetic_order": "antiferromagnetic"}, "notes_on_the_results": {"notes": ["Electrons: 11.0 mₑ at 16° from [1−10], 29.8 along c and 64 at 12° from [110], with a harmonic mean of 21.4. Their density-of-states mass, with all bands and valleys, is 16.5 mₑ. At the edge's own wavevector, the next band of its spin lies 0.11 eV higher. Among the states within 0.1 eV of the edge, that vertical distance falls to zero.", "The gap of these bands, 1.67 eV, is well under HSE06's, 3.91, but HSE06 can overstate the gaps of such compounds, so either may be the nearer.", "The magnetic cell is twice as large as the crystal's primitive cell. That folds the bands, so the next band can be the same one, brought from another wavevector.", "The interpolation failed our checks on a uniform k-mesh of 180 points, so these masses are from one of 432, with any finer points near the band edges.", "The remaining notes are on the crystal's structure and ground state.", "Another structure of this formula, a measured one (COD 2101692) in space group P-1 too but with its atoms arranged differently, lies 40 meV per atom below the crystal.", "Without a U, the gap in r²SCAN of a compound with moments on an open d shell can be several times too narrow."]}, "run_times": {"this_property": ["r²SCAN single point with band energies, 14 runs (24 atoms, 144 k-points, spin-polarised): from 26 s (bands at 1 k-point) to 95 s (bands at 320 k-points) on 16 vCPUs (AMD EPYC), summing to 17 min.", "BoltzTraP2, band interpolation and Boltzmann transport (24 atoms, 14 bands, 425 irreducible k-points): 11 s on 4 vCPUs (Intel Xeon).", "BoltzTraP2, band interpolation and Boltzmann transport (24 atoms, 14 bands, 1,768 irreducible k-points): 29 s on 32 vCPUs (Intel Xeon).", "Together these used 4.7 vCPU-hours."]}}